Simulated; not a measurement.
{"material": "ZrO2 with Cd on 6.25% of the cation sites and compensating vacancies on 3.12% of the O sites, stress-free", "series": ["ZrO2 with 2 X on cation sites and 2 anion vacancies, in a cell of 32 formula units, stress-free: the element X changes", "Fluorite oxides with 2 Cd on cation sites and 2 anion vacancies, in a cell of 32 formula units, stress-free: the host changes", "ZrO2 with n Cd on cation sites and n anion vacancies, in a cell of 32 formula units, stress-free: the number n changes"], "method": "Plane-wave PAW DFT in our DFT code, with static nuclei, in a neutral periodic cell of 32 formula units, Zr30Cd2O62. Structures were searched with the learned potential PET-MAD, which also proposed the steps, and relaxed on r²SCAN+rVV10's forces at the k-point (¼, ¼, ¼). Values in r²SCAN, PBEsol and LDA are each relaxed again in that functional, on its own lattice, and HSE06's are single points on the r²SCAN+rVV10 structures. Energies, gaps and charges are taken on four k-points that include Γ, after a search for lower electronic states, which also tries spin in the main method, and in the others if the gap is narrow. A gap is between the last filled and the first empty level there, a defect's included. The smooth cutoff is centred at 570 eV, or 510 eV in HSE06. The cell's edges are free and its angles held, but for the monoclinic phase's own. The polar phase's long axis is a, its polar and spacer layers alternate along b, and its polar axis is c. Space groups are those of the pure oxides. Each phase was tested for a plateau by relaxing its atoms further, towards 0.001 eV/Å, and then its cell if they moved, and any fall of over 0.5 meV per formula unit was kept. The cations are in one fixed quasi-random arrangement. Coordinations are Hoppe's effective ones, with their weighted bond lengths. PET-MAD tried each compensating vacancy or guest anion on each site in turn, separately in each stress-free phase. With several such vacancies that reaches only a few of their arrangements, so a phase's lowest one may lie several to tens of meV per formula unit under the one that is given. The search for the tetragonal phase leans against forms in which Hf and Zr lose their eighth bond, and of two searches for a sevenfold phase, one that keeps it whole is preferred to one that half collapses. Two cells' levels are lined up by the mean electrostatic potential at their O atoms. There is no vibrational, surface or interface energy.", "known_errors": ["The checks against measurements give mean differences, for r²SCAN+rVV10 unless another method is named. Our marks were set beforehand. A value's is in brackets, and changes between compositions or stresses have to be within 50% of their size, with 80% going the right way.", "The polar phase's lattice constants, against measured ones of HfO2 with Ce, Y or Zr and of ZrO2: 0.6% off on 16 values (mark 1%). This met our marks.", "The HSE06 gap, against a film of Hf0.5Zr0.5O2: 6% too high on 1 value (mark 10%). This met our marks.", "The tetragonal phase's energy over the monoclinic's at 0 K, against the heats of that change in hot HfO2 and ZrO2: 28% too high on 2 values (mark 30%); the change is 98% off. This missed our marks.", "Whether the dopants with which one lab found a high remanent polarisation (Y, La, Sr, Ba, Nd, Sm and Er) favour polar over monoclinic HfO2, at 6.25%, more than those with a low one (Al, Ga, In, Mg, Co and Ni): 42 of 42 pairs go the right way. This met our marks. The order within either group wasn't tested.", "Which way HfO2's phases move with more Y, Sr, Ba, Mg or Ce, against experiment: 5 of 6 go the right way. This met our marks. The wrong one is Mg's.", "Other dopants weren't checked, nor the effects of vacancies or strain.", "VASP's r²SCAN+rVV10 differs by 6% on 23 energies (of 36 meV per formula unit on average).", "In undoped crystals, on 33 energies (of 47 meV per formula unit on average), the differences from the RPA are 6% for r²SCAN+rVV10, 33% for r²SCAN, 13% for PBEsol, 35% for LDA and 50% for HSE06.", "A doped cell's stress-free phases are searched twice, the second time harder. So a lower form may remain.", "Another quasi-random arrangement of the dopants changed 84 energies between phases by 24% on average, and 28 meV per formula unit at most."], "energy_over_the_polar_phase_meV_per_formula_unit": {"monoclinic (P2₁/c)": {"r²SCAN+rVV10": -25.3, "r²SCAN": -41.2, "PBEsol": -42.7, "LDA": -30.5, "HSE06": -55.8, "methods_agree_on_the_sign": "yes"}, "antipolar orthorhombic (Pbca)": {"r²SCAN+rVV10": -15.9, "r²SCAN": -12.6, "PBEsol": -13.2, "LDA": -14.7, "HSE06": -10.5, "methods_agree_on_the_sign": "yes"}, "tetragonal (P4₂/nmc)": {"r²SCAN+rVV10": -11.5, "r²SCAN": -6.0, "PBEsol": -8.5, "LDA": -25.2, "HSE06": -6.1, "methods_agree_on_the_sign": "yes"}}, "lowest_of_these": {"r²SCAN+rVV10": "monoclinic", "r²SCAN": "monoclinic", "PBEsol": "monoclinic", "LDA": "monoclinic", "HSE06": "monoclinic"}, "r²SCAN+rVV10_over_the_polar_phase_in_two_other_quasi_random_arrangements_searched_once_meV_per_formula_unit": [{"monoclinic": -16.8, "antipolar": -18.0, "tetragonal": -13.2}, {"monoclinic": -25.8, "antipolar": -6.8, "tetragonal": -13.5}], "changes": {"from": "ZrO2, stress-free", "the monoclinic (P2₁/c) phase's energy over the polar phase's, in meV per formula unit": {"r²SCAN+rVV10": 8.9, "r²SCAN": 9.2, "PBEsol": 10.0, "LDA": 9.0, "HSE06": 6.9, "methods_agree_on_the_sign": "yes"}, "the antipolar orthorhombic (Pbca) phase's energy over the polar phase's, in meV per formula unit": {"r²SCAN+rVV10": -2.1, "r²SCAN": -2.6, "PBEsol": -2.0, "LDA": -1.5, "HSE06": -3.1, "methods_agree_on_the_sign": "too close to tell"}, "the tetragonal (P4₂/nmc) phase's energy over the polar phase's, in meV per formula unit": {"r²SCAN+rVV10": -38.3, "r²SCAN": -36.4, "PBEsol": -34.5, "LDA": -35.3, "HSE06": -37.8, "methods_agree_on_the_sign": "yes"}, "the polar phase's gap, in eV": {"r²SCAN+rVV10": -0.89, "r²SCAN": -0.81, "PBEsol": -0.75, "LDA": -0.82, "HSE06": -0.93, "methods_agree_on_the_sign": "yes"}, "the polar phase's last filled and first empty levels, in eV": {"HSE06": [0.15, -0.78]}}, "phases": {"polar orthorhombic (Pca2₁)": {"search": "PET-MAD relaxed 187 starts, of which 182 kept this phase, and r²SCAN+rVV10 refined 18.", "r²SCAN+rVV10": {"a_b_c_A": [5.271, 5.058, 5.121], "volume_per_cation_site_A3": 34.13, "by_element": {"Cd": {"coordination": 5.6, "bond_A": 2.28, "bader_charge_e": 1.32}, "Zr": {"coordination": 6.6, "bond_A": 2.14, "bader_charge_e": 2.68}, "O": {"coordination": 3.4, "bond_A": 2.143, "bader_charge_e": -1.34}}, "mean_anion_shifts_from_fluorite_A": {"tetragonal_along_a": 0.34, "polar_along_c": 0.274, "antipolar_along_c": 0.271}, "rms_shift_from_the_pure_phase_A": 0.12}, "r²SCAN": {"a_b_c_A": [5.286, 5.071, 5.136]}, "PBEsol": {"a_b_c_A": [5.257, 5.049, 5.11]}, "LDA": {"a_b_c_A": [5.212, 5.014, 5.07]}, "gap_eV": {"r²SCAN+rVV10": 3.51, "r²SCAN": 3.59, "PBEsol": 3.12, "LDA": 3.08, "HSE06": 4.59}, "lowest_sites_found": [{"what": "anion vacancy", "bonded_sites": ["Cd", "Zr", "Zr"], "nearest_dopant_A": 2.0, "nearest_vacancy_A": 7.0}, {"what": "anion vacancy", "bonded_sites": ["Cd", "Zr", "Zr"], "nearest_dopant_A": 2.0, "nearest_vacancy_A": 7.0}]}, "monoclinic (P2₁/c)": {"search": "PET-MAD relaxed 171 starts, of which 171 kept this phase, and r²SCAN+rVV10 refined 14.", "r²SCAN+rVV10": {"a_b_c_A": [5.332, 5.158, 5.2], "angles_deg": [90.0, 90.0, 98.7], "volume_per_cation_site_A3": 35.34, "by_element": {"Cd": {"coordination": 5.8, "bond_A": 2.255, "bader_charge_e": 1.33}, "Zr": {"coordination": 6.5, "bond_A": 2.136, "bader_charge_e": 2.68}, "O": {"coordination": 3.4, "bond_A": 2.142, "bader_charge_e": -1.34}}}, "r²SCAN": {"a_b_c_A": [5.352, 5.173, 5.206], "angles_deg": [90.0, 90.0, 98.8]}, "PBEsol": {"a_b_c_A": [5.321, 5.149, 5.192], "angles_deg": [90.0, 90.0, 99.1]}, "LDA": {"a_b_c_A": [5.272, 5.109, 5.158], "angles_deg": [90.0, 90.0, 99.1]}, "gap_eV": {"r²SCAN+rVV10": 3.61, "r²SCAN": 3.67, "PBEsol": 3.21, "LDA": 3.15, "HSE06": 4.72}, "last_filled_and_first_empty_levels'_shifts_from_the_polar_phase_eV": {"HSE06": [0.0, 0.13]}, "lowest_sites_found": [{"what": "anion vacancy", "bonded_sites": ["Cd", "Zr", "Zr"], "nearest_dopant_A": 2.0, "nearest_vacancy_A": 6.2}, {"what": "anion vacancy", "bonded_sites": ["Cd", "Zr", "Zr"], "nearest_dopant_A": 2.0, "nearest_vacancy_A": 6.2}]}, "antipolar orthorhombic (Pbca)": {"search": "PET-MAD relaxed 171 starts, of which 171 kept this phase, and r²SCAN+rVV10 refined 6.", "r²SCAN+rVV10": {"a_b_c_A": [5.269, 5.027, 5.119], "volume_per_cation_site_A3": 33.9, "by_element": {"Cd": {"coordination": 5.4, "bond_A": 2.276, "bader_charge_e": 1.32}, "Zr": {"coordination": 6.7, "bond_A": 2.142, "bader_charge_e": 2.68}, "O": {"coordination": 3.4, "bond_A": 2.145, "bader_charge_e": -1.34}}}, "r²SCAN": {"a_b_c_A": [5.279, 5.041, 5.134]}, "PBEsol": {"a_b_c_A": [5.257, 5.017, 5.108]}, "LDA": {"a_b_c_A": [5.219, 4.98, 5.066]}, "gap_eV": {"r²SCAN+rVV10": 3.65, "r²SCAN": 3.73, "PBEsol": 3.25, "LDA": 3.21, "HSE06": 4.72}, "last_filled_and_first_empty_levels'_shifts_from_the_polar_phase_eV": {"HSE06": [-0.15, -0.03]}, "lowest_sites_found": [{"what": "anion vacancy", "bonded_sites": ["Cd", "Zr", "Zr"], "nearest_dopant_A": 2.0, "nearest_vacancy_A": 6.6}, {"what": "anion vacancy", "bonded_sites": ["Cd", "Zr", "Zr"], "nearest_dopant_A": 2.0, "nearest_vacancy_A": 6.6}]}, "tetragonal (P4₂/nmc)": {"search": "PET-MAD relaxed 171 starts, of which 171 kept this phase, and r²SCAN+rVV10 refined 18.", "r²SCAN+rVV10": {"a_b_c_A": [5.178, 5.096, 5.101], "volume_per_cation_site_A3": 33.65, "by_element": {"Cd": {"coordination": 6.4, "bond_A": 2.321, "bader_charge_e": 1.36}, "Zr": {"coordination": 6.7, "bond_A": 2.152, "bader_charge_e": 2.69}, "O": {"coordination": 3.4, "bond_A": 2.158, "bader_charge_e": -1.35}}, "rms_shift_from_the_pure_phase_A": 0.17, "share_of_Hf_and_Zr_with_eight_bonds_of_those_that_vacancies_allow": 0.98}, "r²SCAN": {"a_b_c_A": [5.202, 5.109, 5.113]}, "PBEsol": {"a_b_c_A": [5.16, 5.084, 5.089]}, "LDA": {"a_b_c_A": [5.098, 5.043, 5.049]}, "gap_eV": {"r²SCAN+rVV10": 3.94, "r²SCAN": 3.95, "PBEsol": 3.43, "LDA": 3.45, "HSE06": 5.03}, "last_filled_and_first_empty_levels'_shifts_from_the_polar_phase_eV": {"HSE06": [-0.04, 0.4]}, "lowest_sites_found": [{"what": "anion vacancy", "bonded_sites": ["Cd", "Zr", "Zr", "Zr"], "nearest_dopant_A": 2.1, "nearest_vacancy_A": 3.3}, {"what": "anion vacancy", "bonded_sites": ["Cd", "Zr", "Zr", "Zr"], "nearest_dopant_A": 2.1, "nearest_vacancy_A": 3.3}]}, "non-polar orthorhombic (Pbcn)": {"search": "PET-MAD relaxed 395 starts, of which 11 kept this phase, and r²SCAN+rVV10 refined 3.", "not_found": "In r²SCAN+rVV10 it relaxed to a structure nearer to the tetragonal phase. It ended 0.18 Å rms from the pure tetragonal phase, with 0 atoms over 0.7 Å from its sites, and 8% of the way to the antipolar phase. That end lies at +24.0 meV per formula unit from the polar phase."}}, "r²SCAN+rVV10_structure_of_the_polar_phase": {"cell_A": [[10.541, 0.0, 0.0], [0.0, 10.117, 0.0], [0.0, 0.0, 10.242]], "fractional_positions": {"Cd": "0.0159 0.0046 0.0105; 0.2346 0.5093 0.2537", "Zr": "0.0176 0.0099 0.4943; 0.9869 0.2445 0.2472; 0.9834 0.2420 0.7500; 0.0161 0.5147 0.0037; 0.0186 0.5077 0.4968; 0.9857 0.7422 0.2525; 0.9914 0.7347 0.7344; 0.2349 0.0147 0.2532; 0.2296 0.0065 0.7466; 0.2582 0.2345 0.9832; 0.2658 0.2409 0.5029; 0.2335 0.5065 0.7494; 0.2626 0.7434 0.9983; 0.2665 0.7424 0.4977; 0.5149 0.0112 0.0035; 0.5172 0.0061 0.5022; 0.5016 0.2367 0.2616; 0.4859 0.2407 0.7500; 0.5072 0.5079 0.9978; 0.5137 0.5121 0.4981; 0.4802 0.7420 0.2498; 0.4824 0.7425 0.7496; 0.7429 0.0091 0.2467; 0.7369 0.0105 0.7491; 0.7674 0.2430 0.9991; 0.7695 0.2424 0.5007; 0.7333 0.5079 0.2524; 0.7336 0.5093 0.7534; 0.7474 0.7368 0.0095; 0.7646 0.7431 0.5019", "O": "0.1473 0.1606 0.1328; 0.1189 0.1524 0.3769; 0.1324 0.1429 0.6235; 0.1230 0.1535 0.8670; 0.0660 0.4124 0.1753; 0.1828 0.4096 0.4495; 0.0644 0.4121 0.6844; 0.1861 0.4146 0.9364; 0.1175 0.6692 0.1154; 0.1134 0.6535 0.3811; 0.1354 0.6440 0.6238; 0.1122 0.6414 0.8693; 0.0665 0.9206 0.2154; 0.1916 0.9190 0.4401; 0.0645 0.9086 0.6758; 0.1703 0.8993 0.9173; 0.3890 0.1366 0.1253; 0.3724 0.1084 0.3749; 0.3860 0.1062 0.6254; 0.3661 0.0986 0.8746; 0.4284 0.3447 0.4221; 0.3168 0.3368 0.6857; 0.4285 0.3402 0.9299; 0.3826 0.6120 0.1211; 0.3725 0.6126 0.3782; 0.3834 0.6053 0.6259; 0.3623 0.6087 0.8734; 0.3215 0.8547 0.1701; 0.4337 0.8445 0.4259; 0.3182 0.8405 0.6789; 0.4353 0.8440 0.9279; 0.6395 0.1424 0.1280; 0.6235 0.1397 0.3786; 0.6349 0.1456 0.6265; 0.6133 0.1437 0.8787; 0.5500 0.4082 0.1779; 0.6765 0.4042 0.4246; 0.5672 0.4104 0.6810; 0.6820 0.4142 0.9311; 0.6271 0.6399 0.1293; 0.6165 0.6458 0.3766; 0.6349 0.6429 0.6277; 0.6101 0.6436 0.8773; 0.5735 0.9072 0.1756; 0.6856 0.9081 0.4263; 0.5697 0.9075 0.6768; 0.6926 0.9105 0.9294; 0.8831 0.1156 0.1265; 0.8692 0.1070 0.3746; 0.8851 0.1074 0.6225; 0.8614 0.1137 0.8703; 0.8125 0.3430 0.1799; 0.9305 0.3439 0.4260; 0.8151 0.3441 0.6769; 0.9280 0.3531 0.9240; 0.8742 0.6039 0.1256; 0.8632 0.6077 0.3749; 0.8846 0.6032 0.6252; 0.8667 0.6425 0.8783; 0.8271 0.8470 0.1631; 0.9312 0.8396 0.4366; 0.8209 0.8416 0.6857"}}, "run_times": ["one phase's search with PET-MAD, and its r²SCAN+rVV10 relaxations in our DFT code, 20 runs (94 atoms): 454 to 5,259 s each on 8 vCPUs (AMD EPYC).", "tighter r²SCAN+rVV10 relaxations of the phases in our DFT code, 12 runs (94 atoms): 38 to 134 s each on 8 vCPUs (AMD EPYC, Intel Xeon).", "r²SCAN+rVV10 single points in our DFT code, with a search for lower electronic states and Bader charges (94 atoms): 471 s on 16 vCPUs (AMD EPYC).", "the phases, bands and saddle relaxed again in r²SCAN, in our DFT code, with steps from PET-MAD (94 atoms): 954 s on 8 vCPUs (AMD EPYC).", "tighter r²SCAN relaxations of the phases in our DFT code (94 atoms): 200 s on 8 vCPUs (AMD EPYC).", "r²SCAN single points in our DFT code, with a search for lower electronic states (94 atoms): 411 s on 16 vCPUs (AMD EPYC).", "the phases, bands and saddle relaxed again in PBEsol, in our DFT code, with steps from PET-MAD (94 atoms): 1,018 s on 8 vCPUs (AMD EPYC).", "tighter PBEsol relaxations of the phases in our DFT code (94 atoms): 469 s on 8 vCPUs (Intel Xeon).", "PBEsol single points in our DFT code, with a search for lower electronic states (94 atoms): 72 s on 16 vCPUs (AMD EPYC).", "the phases, bands and saddle relaxed again in LDA, in our DFT code, with steps from PET-MAD (94 atoms): 962 s on 8 vCPUs (AMD EPYC).", "tighter LDA relaxations of the phases in our DFT code (94 atoms): 134 s on 8 vCPUs (AMD EPYC).", "LDA single points in our DFT code, with a search for lower electronic states (94 atoms): 56 s on 16 vCPUs (AMD EPYC).", "HSE06 single points in our DFT code, with a search for lower electronic states (94 atoms): 50 s on one H200.", "r²SCAN+rVV10 single points in our DFT code, with a search for lower electronic states, 2 runs (94 atoms): 96 to 204 s each on 16 vCPUs (AMD EPYC, Intel Xeon)."]}